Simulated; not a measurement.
{"formula": "Ba3CeNp2O9", "space_group": "P-3m1", "property": "orbital make-up of the electronic states", "method": {"name": "r²SCAN+U (U = 1 eV on Ce and 1 eV on Np), with Löwdin's projections of the states", "program": "dft", "known_error": "We haven't tested it with a U on an f shell, and without a U another choice of orbitals often changes a share by 10 to 60% of itself, and typically moves a centre by 0.1 eV, or by 0.3 for an early metal's d and 0.7 for a metal's p."}, "notes": ["The DFT code projects the states on free atoms' orbitals, made orthogonal by Löwdin's method, and our own script averages over energy, so counts and shares are approximate.", "A shell's centre is the mean energy of the middle 80% of its filled states, over all its element's atoms, and its marks are the means around their 10% and 90% points. Its count includes its share of the bonds, so a formally empty shell has one too.", "What a shell has below the lowest energy that is counted, as in the 2s bands of N, O and F, is left out, so its count can be short.", "Energies are from the valence-band top, and states are counted down to −12 eV, or −17 for Ba 5p. A shell may have gaps between its marks, so its centre is a mean and needn't be a level. Weight in a distant band can pull a mark far out, and the centre too.", "The U lowers the filled states of the shell that it acts on and raises the empty ones, so these figures depend on its size.", "In reality the 5f states of Np are much changed by spin–orbit coupling and by correlation, which are left out, so their figures are only a rough guide.", "The shares of the highest filled and the lowest empty state are means over any states that are degenerate with them. Those within 0.3 eV can differ, since a flatter band nearby can outweigh that state.", "The rest of the states lies in shells that aren't named, such as most elements' outer s, or in no orbital, as between the atoms. Most metals' empty p shells aren't projected on, so their neighbours' counts and shares take in part of that weight.", "The empty d shell of Ba is projected on for the shares, and not for the counts.", "The d shells of Ba, Ce and Np are wide enough to take in part of the neighbours' states, so their weight in the filled states can be too high.", "These states are calculated without spin–orbit coupling, which would split Ba 5p and Ce 4f.", "The remaining notes are on the crystal's structure and ground state.", "The ground state's moments on neptunium are the spins alone, without the orbital moments that spin–orbit coupling brings. The real moments on neptunium, and their order, may be quite different, or they may vanish.", "In our tests on UO₂, CeO₂ and CeF₃, the gap in r²SCAN+U was about 1 to 3 eV too narrow (against the measured gaps in Chen and Kaltsoyannis, J. Phys. Chem. C 126, 11426, 2022; Lukens et al., Chemical Science, 2023; and Itoh et al., Journal of Luminescence, 2009).", "With spin–orbit coupling a gap in r²SCAN+U is usually too narrow, so it needn't be nearer the real one than the gap without.", "r²SCAN+U can choose the wrong magnetic order, or give one to a crystal that really has none."], "caution": "The crystal's structure or ground state is in some doubt; see the notes after the results.", "structure": {"cell": {"a": 6.284, "c": 7.695}, "sites": [["Ba", "1a", 0, 0, 0], ["Ba", "2d", "1/3", "2/3", 0.3359], ["Ce", "1b", 0, 0, 0.5], ["Np", "2d", "1/3", "2/3", 0.8341], ["O", "3e", 0.5, 0, 0], ["O", "6i", 0.1673, 0.8327, 0.6669]], "relaxed_in": "r²SCAN+U (U = 1 eV on Ce and 1 eV on Np)", "starting_structure": "a calculated one from the Alexandria database"}, "values": {"filled_shells": {"Ba 5p": {"electrons_per_atom": 5.9, "centre_eV": -13.36, "lower_mark_eV": -13.5, "upper_mark_eV": -13.3}, "Ce 5d": {"electrons_per_atom": 1.5, "centre_eV": -4.12, "lower_mark_eV": -4.9, "upper_mark_eV": -3.0}, "Ce 4f": {"electrons_per_atom": 0.9, "centre_eV": -2.69, "lower_mark_eV": -3.8, "upper_mark_eV": -1.4}, "Np 6d": {"electrons_per_atom": 1.5, "centre_eV": -4.17, "lower_mark_eV": -4.8, "upper_mark_eV": -3.2}, "Np 5f": {"electrons_per_atom": 3.8, "centre_eV": -0.89, "lower_mark_eV": -3.5, "upper_mark_eV": -0.1}, "O 2p": {"electrons_per_atom": 4.8, "centre_eV": -3.3, "lower_mark_eV": -4.5, "upper_mark_eV": -2.2}}, "shares_within_0.3_eV_of_the_valence_band_top_percent": {"Np 5f": 85, "O 2p": 11, "Ba 5d": 1, "Ce 4f": 1, "Ce 5d": 1, "Np 6d": 1, "the rest": 1}, "shares_within_0.3_eV_of_the_conduction_band_bottom_percent": {"Ce 4f": 96, "O 2p": 2, "Np 5f": 1, "Ba 5d": 1, "Np 6d": 1}, "shares_of_the_highest_filled_state_percent": {"Np 5f": 80, "O 2p": 18, "Ce 4f": 1, "the rest": 1}, "shares_of_the_lowest_empty_state_percent": {"Ce 4f": 99, "Ba 5d": 1}}, "ground_state": {"method": "r²SCAN+U", "program": "dft", "energy_above_hull_meV_per_atom": 45, "magnetic_order": "antiferromagnetic"}, "notes_on_the_results": {"notes": ["The highest energy at which Ba 5p holds most of the states is −13.23 eV, and the next band begins 8.10 eV above that.", "The remaining notes are on the crystal's structure and ground state.", "The electrons with a U may settle in several states, and this is the lowest that a search found in this cell."]}, "run_times": {"this_property": ["r²SCAN+U single point with density of states, 2 runs (15 atoms, 100 k-points, 800-point k-mesh for the density of states, spin-polarised): 84 s to 1.9 min each on 16 vCPUs (Intel Xeon).", "Of these, the runs added for the analysis of the shells (methods run: r²SCAN+U) used 30 vCPU-minutes.", "Of these, the runs added for the analysis of the band edges (methods run: r²SCAN+U) used 22 vCPU-minutes.", "A calculation may also rest on runs that weren't added for it."]}}